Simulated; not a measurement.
{"material": "amorphous La₀.₉Si₀.₁O₁.₅₅ on Si₃Ge", "family": "amorphous insulators on silicon, germanium and other cubic channels", "design": {"channel": "Si3Ge", "host": "La", "guest": "Si", "share": 0.1, "nitrogen": 0}, "what": "one periodic stack of amorphous La₀.₉Si₀.₁O₁.₅₅ and Si₃Ge(001), with two interfaces", "formula": "La36Ge24O78Si68", "method": "A stack is periodic, with two abrupt interfaces on Si₃Ge(001), and has no native oxide, interlayer, hydrogen or fixed charge. The insulator has just enough extra anions to take the electrons of the faces' cut bonds. The channel is an unstrained, ordered cell of eight atoms, and not a random alloy. The insulator was melted and quenched between the faces by the learned potential PET-MAD, with every mass set to 25 u, under restraints that keep the channel whole, its back bonds free of anions, the anions apart and the film unpolarised. Then r²SCAN relaxed it for up to about eight steps at one k-point, with the channel's inner planes held, and lined up the two sides by the potentials at their atoms. The insulator's edges are medians over 6 cells of the glass alone, which PET-MAD quenched and r²SCAN relaxed. They are from PBE0 with 1/ε∞ of exact exchange, in one snapshot of PET-MAD's zero-point and 300 K vibrations. The channel's edges are HSE06's at r²SCAN's lattice, with the valence edge raised as spin–orbit coupling raises r²SCAN's. The code is our DFT code, but for the channel's lattice and spin–orbit shift and the glass's ε∞, which are VASP's.", "check_against_measurements": {"summary": "This method failed its check, against internal photoemission from one group on 12 channels and photoemission from seven groups on silicon. Between channels, a change in the insulator's conduction edge over the channel's valence edge was 0.68 eV off (root mean square), where 0.5 was allowed and predicting no change gives 0.70. A change of insulator was 0.69 eV off for electrons, against 0.64, and 0.87 for holes, against 0.92. Without silica, both were about twice as far off as predicting no change. Against internal photoemission, the conduction edges of insulators other than silica lay 0.5 eV too low on silicon, on average, and 0.5 eV too high on germanium. Barriers for holes were 0.7 eV too high on average, and Al₂O₃'s and HfO₂'s on silicon 0.9 to 2.3 eV too high. Nine of the alloy channels weren't compared, SiGe among them. The channel's gap, which the barrier for electrons subtracts, is unchecked, as are the density, the permittivity and the bonds.", "properties": {}}, "caveats": ["The potential feels no long-range field, and it sets where the ions near the interface end up, and so the interface's dipole. Melting eight pairs again in r²SCAN moved their mean barriers by up to 0.7 eV, and the standard errors leave that out.", "A stack has a gap if r²SCAN gives it over 0.3 eV at its one k-point. The others are averaged in, and the mean is unsound if they are the majority.", "By our own rule, a cell is partly crystallised if its cations' strongest Bragg peak is over half a perfect crystal's. Glassy ones have 0.15 to 0.4 of it, and some lie between.", "The hybrid's gaps of these glasses can miss those of real films by about 2 eV either way. Silica's is 9.9 eV against a measured 8.9 (Afanas'ev and Stesmans, 2000)."], "against_photoemission": "This very pair wasn't compared. In the check's AlLaO₃ on Si, the insulator's conduction edge over the channel's valence edge is within 0.1 eV of one group's measured value, and the barrier for holes is 0.36 eV above what follows from that group's gap of the insulator. In the check's LaLuO₃ on Si, the insulator's conduction edge over the channel's valence edge is 0.12 eV below one group's measured value, and the barrier for holes is 0.21 eV above what follows from that group's gap of the insulator. In the check's LaScO₃ on Si, the insulator's conduction edge over the channel's valence edge is 0.18 eV below one group's measured value, and the barrier for holes is within 0.1 eV of what follows from that group's gap of the insulator. This design may miss by another amount.", "this_stack": {"electron_barrier_ev": 1.844, "hole_barrier_ev": 2.684, "r2scan_gap_at_one_k_point_ev": 1.136}, "mean_of_all_stacks": {"electron_barrier_ev": 2.328, "hole_barrier_ev": 2.198, "percent_with_a_gap": 80.0}, "partly_crystallised": false, "strongest_bragg_peak_of_the_cations": 0.395, "mean_atom_of_the_channel_faces": {"bonds_to_insulator_anions": 2.062, "bonds_to_insulator_cations": 0.0, "bonds_along_the_face": 0.0, "share_with_under_four_bonds": 0.0}, "largest_force_left_ev_angstrom": 0.119, "quench_ps": 13.8, "structure_from_learned_potential": {"lattice_angstrom": [[10.99, 0.0, 0.0], [0.0, 10.99, 0.0], [0.0, 0.0, 31.43]], "sites_fractional": [["Si", 0.9787, 0.9916, 0.4416], ["Si", 0.2935, 0.2725, 0.4402], ["Si", 0.0398, 0.5236, 0.4397], ["Si", 0.2431, 0.7329, 0.4408], ["Si", 0.5367, 0.032, 0.4407], ["Si", 0.7425, 0.2368, 0.4384], ["Si", 0.4808, 0.4953, 0.4359], ["Si", 0.785, 0.7741, 0.4382], ["Ge", 0.1352, 0.37, 0.3972], ["Si", 0.3929, 0.1319, 0.3956], ["Ge", 0.1275, 0.8789, 0.3998], ["Si", 0.3754, 0.6317, 0.3925], ["Ge", 0.6281, 0.3785, 0.3964], ["Si", 0.8793, 0.1283, 0.3944], ["Ge", 0.631, 0.8762, 0.3969], ["Si", 0.8926, 0.6308, 0.3963], ["Si", 0.0033, 0.2519, 0.3511], ["Ge", 0.2551, 0.0047, 0.3531], ["Si", 0.0072, 0.756, 0.3506], ["Ge", 0.252, 0.5017, 0.3493], ["Si", 0.5059, 0.2554, 0.3495], ["Ge", 0.7534, 0.0033, 0.3497], ["Si", 0.5033, 0.7541, 0.3505], ["Ge", 0.7571, 0.5063, 0.3521], ["Si", 0.1236, 0.1264, 0.306], ["Si", 0.3764, 0.3736, 0.306], ["Si", 0.1236, 0.6264, 0.306], ["Si", 0.3764, 0.8736, 0.306], ["Si", 0.6236, 0.1264, 0.306], ["Si", 0.8764, 0.3736, 0.306], ["Si", 0.6236, 0.6264, 0.306], ["Si", 0.8764, 0.8736, 0.306], ["Si", 0.9986, 0.0014, 0.2632], ["Si", 0.2514, 0.2486, 0.2632], ["Si", 0.9986, 0.5014, 0.2632], ["Si", 0.2514, 0.7486, 0.2632], ["Si", 0.4986, 0.0014, 0.2632], ["Si", 0.7514, 0.2486, 0.2632], ["Si", 0.4986, 0.5014, 0.2632], ["Si", 0.7514, 0.7486, 0.2632], ["Ge", 0.1236, 0.3736, 0.2195], ["Si", 0.3764, 0.1264, 0.2195], ["Ge", 0.1236, 0.8736, 0.2195], ["Si", 0.3764, 0.6264, 0.2195], ["Ge", 0.6236, 0.3736, 0.2195], ["Si", 0.8764, 0.1264, 0.2195], ["Ge", 0.6236, 0.8736, 0.2195], ["Si", 0.8764, 0.6264, 0.2195], ["Si", 0.9986, 0.2486, 0.1748], ["Ge", 0.2514, 0.0014, 0.1748], ["Si", 0.9986, 0.7486, 0.1748], ["Ge", 0.2514, 0.5014, 0.1748], ["Si", 0.4986, 0.2486, 0.1748], ["Ge", 0.7514, 0.0014, 0.1748], ["Si", 0.4986, 0.7486, 0.1748], ["Ge", 0.7514, 0.5014, 0.1748], ["Si", 0.1236, 0.1264, 0.1311], ["Si", 0.3764, 0.3736, 0.1311], ["Si", 0.1236, 0.6264, 0.1311], ["Si", 0.3764, 0.8736, 0.1311], ["Si", 0.6236, 0.1264, 0.1311], ["Si", 0.8764, 0.3736, 0.1311], ["Si", 0.6236, 0.6264, 0.1311], ["Si", 0.8764, 0.8736, 0.1311], ["Si", 0.9987, 0.9997, 0.0884], ["Si", 0.2582, 0.2409, 0.0897], ["Si", 0.0013, 0.4989, 0.0887], ["Si", 0.2551, 0.7451, 0.0859], ["Si", 0.5075, 0.9928, 0.0889], ["Si", 0.7517, 0.2467, 0.0863], ["Si", 0.4989, 0.5007, 0.0882], ["Si", 0.7545, 0.7434, 0.0881], ["Ge", 0.1252, 0.364, 0.0495], ["Si", 0.3848, 0.1165, 0.0457], ["Ge", 0.1154, 0.8649, 0.0443], ["Si", 0.3845, 0.6215, 0.0405], ["Ge", 0.6163, 0.3707, 0.0434], ["Si", 0.8766, 0.1183, 0.0422], ["Ge", 0.6015, 0.839, 0.0459], ["Si", 0.884, 0.6199, 0.043], ["Si", 0.0269, 0.2322, 0.0023], ["Ge", 0.2316, 0.0107, 0.0033], ["Si", 0.982, 0.7597, 0.9963], ["Ge", 0.2662, 0.4636, 0.0022], ["Si", 0.4792, 0.2561, 0.999], ["Ge", 0.753, 0.9527, 0.0065], ["Si", 0.5141, 0.6647, 0.9813], ["Ge", 0.7416, 0.5055, 0.9992], ["O", 0.9958, 0.4665, 0.4848], ["O", 0.1838, 0.0157, 0.6566], ["O", 0.1275, 0.3461, 0.8726], ["La", 0.3929, 0.7003, 0.6364], ["O", 0.439, 0.8952, 0.7795], ["La", 0.0034, 0.4971, 0.9132], ["O", 0.9677, 0.7425, 0.5384], ["O", 0.9163, 0.5498, 0.7564], ["La", 0.9449, 0.2194, 0.8458], ["O", 0.498, 0.2783, 0.5524], ["O", 0.2639, 0.6495, 0.6933], ["O", 0.4047, 0.1234, 0.8763], ["La", 0.7565, 0.5056, 0.8077], ["O", 0.0455, 0.7182, 0.9524], ["La", 0.5028, 0.2616, 0.6375], ["O", 0.3829, 0.3891, 0.4547], ["La", 0.0447, 0.9189, 0.8973], ["O", 0.5826, 0.4204, 0.7519], ["La", 0.3922, 0.486, 0.7192], ["O", 0.1699, 0.6015, 0.6107], ["La", 0.5354, 0.7739, 0.5113], ["O", 0.6768, 0.873, 0.5571], ["O", 0.1935, 0.1105, 0.5765], ["O", 0.0139, 0.053, 0.4868], ["O", 0.1418, 0.6265, 0.4545], ["O", 0.8725, 0.8539, 0.9807], ["O", 0.6904, 0.9891, 0.955], ["La", 0.2868, 0.0075, 0.8249], ["O", 0.8182, 0.0629, 0.8021], ["O", 0.0682, 0.905, 0.5943], ["O", 0.6149, 0.1141, 0.6819], ["O", 0.9219, 0.0762, 0.9072], ["O", 0.3589, 0.456, 0.6215], ["O", 0.4133, 0.6718, 0.5626], ["La", 0.967, 0.9248, 0.6692], ["La", 0.9044, 0.8516, 0.7909], ["La", 0.7838, 0.1937, 0.9459], ["O", 0.8432, 0.6869, 0.6622], ["O", 0.2989, 0.7757, 0.4861], ["O", 0.8899, 0.4294, 0.8562], ["La", 0.5676, 0.4455, 0.8993], ["O", 0.262, 0.9693, 0.9495], ["La", 0.7337, 0.5163, 0.6322], ["O", 0.8772, 0.3128, 0.7702], ["O", 0.7412, 0.2245, 0.8786], ["O", 0.5472, 0.2083, 0.9567], ["La", 0.7778, 0.1401, 0.7314], ["La", 0.2343, 0.7977, 0.7503], ["O", 0.2508, 0.0452, 0.7482], ["La", 0.8524, 0.5791, 0.5261], ["Si", 0.1903, 0.9876, 0.6058], ["La", 0.1734, 0.2003, 0.708], ["O", 0.8022, 0.9219, 0.7208], ["O", 0.8863, 0.8174, 0.8651], ["La", 0.6297, 0.0998, 0.8393], ["La", 0.9354, 0.2622, 0.6281], ["O", 0.6036, 0.9047, 0.8714], ["O", 0.4875, 0.781, 0.9511], ["La", 0.713, 0.2952, 0.548], ["La", 0.421, 0.4684, 0.5392], ["O", 0.5146, 0.851, 0.6781], ["La", 0.6805, 0.7412, 0.7129], ["La", 0.2884, 0.6734, 0.917], ["O", 0.7154, 0.3027, 0.6243], ["La", 0.4529, 0.0357, 0.7215], ["Si", 0.9483, 0.4116, 0.7404], ["La", 0.6351, 0.9577, 0.6253], ["O", 0.6409, 0.1339, 0.456], ["O", 0.137, 0.6108, 0.8721], ["O", 0.9828, 0.3002, 0.9595], ["O", 0.5517, 0.5849, 0.6734], ["O", 0.7626, 0.4373, 0.9484], ["O", 0.5544, 0.1794, 0.7727], ["O", 0.9631, 0.136, 0.6919], ["O", 0.9021, 0.4102, 0.6899], ["O", 0.8739, 0.8875, 0.4552], ["La", 0.0416, 0.5985, 0.6803], ["O", 0.7308, 0.7131, 0.481], ["O", 0.8045, 0.2969, 0.48], ["O", 0.6636, 0.6465, 0.9816], ["O", 0.0442, 0.7815, 0.7206], ["O", 0.1301, 0.3796, 0.6428], ["O", 0.1327, 0.137, 0.9854], ["O", 0.5169, 0.5652, 0.4795], ["O", 0.3466, 0.8399, 0.8701], ["O", 0.4866, 0.0827, 0.603], ["O", 0.5798, 0.3479, 0.8307], ["O", 0.1369, 0.0942, 0.8669], ["Si", 0.5182, 0.3231, 0.7844], ["O", 0.1071, 0.8759, 0.8097], ["La", 0.1734, 0.7409, 0.5504], ["La", 0.0531, 0.2625, 0.5144], ["O", 0.4825, 0.9797, 0.4852], ["O", 0.7014, 0.7128, 0.7835], ["O", 0.0974, 0.3953, 0.7417], ["O", 0.2988, 0.8935, 0.5903], ["O", 0.6549, 0.6148, 0.8702], ["La", 0.3812, 0.1006, 0.5399], ["La", 0.4959, 0.7344, 0.8275], ["La", 0.7317, 0.7851, 0.9108], ["O", 0.2532, 0.2153, 0.4858], ["O", 0.8906, 0.4485, 0.5844], ["O", 0.9075, 0.1875, 0.5586], ["O", 0.3576, 0.3313, 0.9829], ["O", 0.6537, 0.5017, 0.5606], ["O", 0.3723, 0.3493, 0.7828], ["La", 0.2312, 0.4878, 0.8236], ["O", 0.3739, 0.2489, 0.6946], ["O", 0.4624, 0.5504, 0.9534], ["Si", 0.212, 0.4549, 0.6085], ["O", 0.3426, 0.6272, 0.7778], ["La", 0.8872, 0.9474, 0.5481], ["La", 0.2313, 0.2215, 0.9146], ["La", 0.4716, 0.9818, 0.9278], ["O", 0.3941, 0.5538, 0.8665], ["O", 0.2038, 0.4084, 0.5592], ["O", 0.8376, 0.0053, 0.6182], ["O", 0.1982, 0.4912, 0.9523]]}, "structure_after_r2scan": {"lattice_angstrom": [[10.99, 0.0, 0.0], [0.0, 10.99, 0.0], [0.0, 0.0, 31.43]], "sites_fractional": [["Si", 0.9693, 0.9916, 0.4399], ["Si", 0.2805, 0.2742, 0.4384], ["Si", 0.0339, 0.5232, 0.4379], ["Si", 0.2339, 0.7343, 0.4386], ["Si", 0.5303, 0.0355, 0.4398], ["Si", 0.7348, 0.2413, 0.4359], ["Si", 0.471, 0.495, 0.4342], ["Si", 0.7729, 0.7765, 0.4369], ["Ge", 0.1285, 0.3727, 0.3951], ["Si", 0.3862, 0.1343, 0.3953], ["Ge", 0.1198, 0.8805, 0.3987], ["Si", 0.3699, 0.6336, 0.3914], ["Ge", 0.6198, 0.3807, 0.3949], ["Si", 0.874, 0.1308, 0.3936], ["Ge", 0.6233, 0.8793, 0.3958], ["Si", 0.8852, 0.632, 0.3963], ["Si", 0.0007, 0.2508, 0.35], ["Ge", 0.2532, 0.0037, 0.3525], ["Si", 0.0036, 0.754, 0.3502], ["Ge", 0.2505, 0.501, 0.3483], ["Si", 0.5023, 0.2536, 0.3487], ["Ge", 0.7512, 0.0026, 0.3491], ["Si", 0.5009, 0.7532, 0.3498], ["Ge", 0.755, 0.5056, 0.3514], ["Si", 0.1236, 0.1264, 0.306], ["Si", 0.3764, 0.3736, 0.306], ["Si", 0.1236, 0.6264, 0.306], ["Si", 0.3764, 0.8736, 0.306], ["Si", 0.6236, 0.1264, 0.306], ["Si", 0.8764, 0.3736, 0.306], ["Si", 0.6236, 0.6264, 0.306], ["Si", 0.8764, 0.8736, 0.306], ["Si", 0.9986, 0.0014, 0.2632], ["Si", 0.2514, 0.2486, 0.2632], ["Si", 0.9986, 0.5014, 0.2632], ["Si", 0.2514, 0.7486, 0.2632], ["Si", 0.4986, 0.0014, 0.2632], ["Si", 0.7514, 0.2486, 0.2632], ["Si", 0.4986, 0.5014, 0.2632], ["Si", 0.7514, 0.7486, 0.2632], ["Ge", 0.1236, 0.3736, 0.2195], ["Si", 0.3764, 0.1264, 0.2195], ["Ge", 0.1236, 0.8736, 0.2195], ["Si", 0.3764, 0.6264, 0.2195], ["Ge", 0.6236, 0.3736, 0.2195], ["Si", 0.8764, 0.1264, 0.2195], ["Ge", 0.6236, 0.8736, 0.2195], ["Si", 0.8764, 0.6264, 0.2195], ["Si", 0.9986, 0.2486, 0.1748], ["Ge", 0.2514, 0.0014, 0.1748], ["Si", 0.9986, 0.7486, 0.1748], ["Ge", 0.2514, 0.5014, 0.1748], ["Si", 0.4986, 0.2486, 0.1748], ["Ge", 0.7514, 0.0014, 0.1748], ["Si", 0.4986, 0.7486, 0.1748], ["Ge", 0.7514, 0.5014, 0.1748], ["Si", 0.1236, 0.1264, 0.1311], ["Si", 0.3764, 0.3736, 0.1311], ["Si", 0.1236, 0.6264, 0.1311], ["Si", 0.3764, 0.8736, 0.1311], ["Si", 0.6236, 0.1264, 0.1311], ["Si", 0.8764, 0.3736, 0.1311], ["Si", 0.6236, 0.6264, 0.1311], ["Si", 0.8764, 0.8736, 0.1311], ["Si", 0.9973, 1.0, 0.0883], ["Si", 0.2555, 0.243, 0.0893], ["Si", 0.9998, 0.5005, 0.0885], ["Si", 0.2529, 0.7466, 0.086], ["Si", 0.5054, 0.9943, 0.0888], ["Si", 0.7488, 0.2483, 0.086], ["Si", 0.4977, 0.5014, 0.0882], ["Si", 0.7525, 0.7447, 0.0879], ["Ge", 0.1208, 0.3648, 0.0489], ["Si", 0.3815, 0.1173, 0.0451], ["Ge", 0.112, 0.8646, 0.0437], ["Si", 0.3783, 0.62, 0.041], ["Ge", 0.6121, 0.3706, 0.0423], ["Si", 0.8708, 0.117, 0.0423], ["Ge", 0.5975, 0.8393, 0.0456], ["Si", 0.8809, 0.6209, 0.0422], ["Si", 0.0192, 0.2321, 0.0031], ["Ge", 0.2259, 0.0121, 0.0036], ["Si", 0.9768, 0.7619, 0.9953], ["Ge", 0.2619, 0.462, 0.001], ["Si", 0.4732, 0.2566, 0.9977], ["Ge", 0.7472, 0.9515, 0.0063], ["Si", 0.5037, 0.6645, 0.9817], ["Ge", 0.7361, 0.5084, 0.9986], ["O", 0.9908, 0.4618, 0.4822], ["O", 0.148, 0.0173, 0.6489], ["O", 0.1138, 0.3457, 0.8733], ["La", 0.3714, 0.6866, 0.634], ["O", 0.4237, 0.8964, 0.7795], ["La", 0.9904, 0.4948, 0.913], ["O", 0.9433, 0.7243, 0.5337], ["O", 0.8822, 0.5397, 0.7486], ["La", 0.9317, 0.2176, 0.8439], ["O", 0.4708, 0.2672, 0.5489], ["O", 0.241, 0.641, 0.6918], ["O", 0.3894, 0.1228, 0.8756], ["La", 0.7416, 0.5032, 0.8064], ["O", 0.0395, 0.7231, 0.9506], ["La", 0.4748, 0.2595, 0.6342], ["O", 0.3729, 0.3888, 0.4525], ["La", 0.0344, 0.9075, 0.8895], ["O", 0.5629, 0.4201, 0.7516], ["La", 0.3702, 0.4788, 0.719], ["O", 0.1433, 0.5935, 0.6084], ["La", 0.5136, 0.7718, 0.5099], ["O", 0.6471, 0.8716, 0.5567], ["O", 0.1523, 0.1097, 0.5694], ["O", 0.0051, 0.0488, 0.4854], ["O", 0.1357, 0.6261, 0.4534], ["O", 0.8647, 0.8529, 0.9803], ["O", 0.6803, 0.9877, 0.9553], ["La", 0.2746, 0.0092, 0.8231], ["O", 0.7974, 0.0561, 0.7999], ["O", 0.0355, 0.8962, 0.5888], ["O", 0.5899, 0.1127, 0.6807], ["O", 0.9109, 0.0704, 0.9036], ["O", 0.3317, 0.4475, 0.6179], ["O", 0.3881, 0.6665, 0.5602], ["La", 0.9411, 0.9124, 0.666], ["La", 0.8748, 0.8487, 0.7888], ["La", 0.7782, 0.1879, 0.9439], ["O", 0.8237, 0.6754, 0.6576], ["O", 0.2874, 0.78, 0.4838], ["O", 0.8811, 0.4303, 0.8533], ["La", 0.5583, 0.4459, 0.9002], ["O", 0.2533, 0.9747, 0.9492], ["La", 0.7162, 0.5032, 0.6266], ["O", 0.8553, 0.3046, 0.7675], ["O", 0.7307, 0.2265, 0.8774], ["O", 0.5416, 0.2093, 0.9552], ["La", 0.7556, 0.1329, 0.7292], ["La", 0.208, 0.7932, 0.7499], ["O", 0.2294, 0.0367, 0.7432], ["La", 0.8281, 0.5602, 0.5183], ["Si", 0.1536, 0.9857, 0.5984], ["La", 0.1478, 0.1942, 0.7007], ["O", 0.775, 0.9119, 0.7173], ["O", 0.8676, 0.8086, 0.8629], ["La", 0.6138, 0.1023, 0.8389], ["La", 0.8991, 0.2361, 0.6236], ["O", 0.5867, 0.9048, 0.8709], ["O", 0.4743, 0.7799, 0.951], ["La", 0.6863, 0.2815, 0.5424], ["La", 0.4015, 0.4614, 0.5367], ["O", 0.4944, 0.8412, 0.6759], ["La", 0.6614, 0.7257, 0.7093], ["La", 0.2746, 0.6756, 0.9184], ["O", 0.6875, 0.2877, 0.6189], ["La", 0.4322, 0.03, 0.7206], ["Si", 0.9164, 0.4005, 0.734], ["La", 0.6079, 0.9586, 0.6242], ["O", 0.6373, 0.1356, 0.4553], ["O", 0.1231, 0.614, 0.8725], ["O", 0.9757, 0.2957, 0.959], ["O", 0.5314, 0.5727, 0.6681], ["O", 0.7603, 0.4439, 0.9474], ["O", 0.533, 0.1783, 0.7726], ["O", 0.9368, 0.1227, 0.69], ["O", 0.8646, 0.3904, 0.6845], ["O", 0.8632, 0.889, 0.4533], ["La", 0.022, 0.5867, 0.6784], ["O", 0.7142, 0.7203, 0.4798], ["O", 0.7922, 0.3095, 0.477], ["O", 0.6537, 0.6472, 0.9809], ["O", 0.0215, 0.7724, 0.7188], ["O", 0.1013, 0.3644, 0.6361], ["O", 0.1271, 0.1385, 0.9869], ["O", 0.5072, 0.5629, 0.4781], ["O", 0.3245, 0.8414, 0.8688], ["O", 0.4489, 0.0782, 0.6031], ["O", 0.5642, 0.3477, 0.8305], ["O", 0.1228, 0.0958, 0.863], ["Si", 0.5006, 0.3228, 0.7845], ["O", 0.0832, 0.8754, 0.8092], ["La", 0.1473, 0.7305, 0.5461], ["La", 0.0328, 0.2561, 0.5158], ["O", 0.4741, 0.9836, 0.4841], ["O", 0.6832, 0.7088, 0.7813], ["O", 0.0662, 0.3908, 0.7318], ["O", 0.2648, 0.8979, 0.5812], ["O", 0.641, 0.6141, 0.8696], ["La", 0.352, 0.0919, 0.5372], ["La", 0.4798, 0.7349, 0.8269], ["La", 0.7169, 0.7855, 0.9106], ["O", 0.2351, 0.2172, 0.4833], ["O", 0.8649, 0.4216, 0.5745], ["O", 0.8709, 0.1648, 0.5528], ["O", 0.3507, 0.3293, 0.9808], ["O", 0.6264, 0.4904, 0.558], ["O", 0.3543, 0.348, 0.7836], ["La", 0.222, 0.4881, 0.8263], ["O", 0.347, 0.2557, 0.6932], ["O", 0.4526, 0.5485, 0.9543], ["Si", 0.1849, 0.4465, 0.6043], ["O", 0.3222, 0.6265, 0.7773], ["La", 0.8577, 0.9341, 0.5444], ["La", 0.2136, 0.2144, 0.9145], ["La", 0.4596, 0.9837, 0.9277], ["O", 0.3811, 0.5545, 0.8675], ["O", 0.1816, 0.4076, 0.5542], ["O", 0.8123, 0.0003, 0.6166], ["O", 0.1879, 0.4931, 0.9525]]}, "definitions": "The barrier for holes is the channel's valence edge less the insulator's, and that for electrons is the insulator's conduction edge less the channel's. By our own rule, the glass's valence edge passes over one filled level for every 20 anions, which in oxides usually puts it 0.2 to 0.7 eV under the highest, and with nitrogen can put it further. Its conduction edge passes over up to as many empty levels that are spread over fewer than ten atoms.", "run_times": ["r²SCAN and HSE06 on the channel's crystal in our DFT code (8 atoms): 120 s on 16 vCPUs (Intel Xeon).", "melt, quench and vibrations of the glass with PET-MAD, 6 runs (97 atoms): 786 to 857 s each on 4 vCPUs (Intel Xeon).", "r²SCAN relaxation of the glass in our DFT code, 6 runs (97 atoms): 129 to 767 s each on 16 vCPUs (AMD EPYC, Intel Xeon).", "levels of the glass in our DFT code, once with HSE06 and twice with dielectric-dependent PBE0, 6 runs (97 atoms): 252 to 488 s each on 16 vCPUs (AMD EPYC, Intel Xeon).", "melt and quench of the insulator on the channel with PET-MAD, 10 runs (206 atoms): 601 to 1,225 s each on 16 vCPUs (AMD EPYC, Intel Xeon).", "r²SCAN relaxation of the stack in our DFT code, 10 runs (206 atoms): 216 to 392 s each on 16 vCPUs (AMD EPYC, Intel Xeon)."]}